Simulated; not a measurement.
{"case": "Na as an interstitial at the interface of GaAs on Ge(110)", "method": "The results below are calculated by density functional theory, and not measured. Each follows the name of its functional. The learned potential PET-MAD relaxed 111 starting structures. From its lowest, the roomiest holes and displacements of the best, r²SCAN in our DFT code (PAW, 500 eV, Gaussian smearing of 0.1 eV) relaxed 29 to 0.02 eV/Å on a shifted 3×2 k-mesh, and gave the listed sites' values on 8×6. The cell keeps the clean superlattice's size. HSE06, also in our DFT code, ran on the whole cell at r²SCAN's structures. Its value is its difference from r²SCAN on 3×2, added to r²SCAN's. Taking that on 2×2 instead moves the energies and shifts that are given by up to 0.02 eV. For 1 of HSE06's sites our DFT code warned that a state with a gap or unpaired electrons might lie lower, which wasn't pursued. Band edges are the bulk crystal's in the same functional, placed in the cell by the potential at its atoms. A site has spin only where a moment is given. Nothing has spin–orbit coupling.", "check_against_measurements": "Eight partition energies, of B, P and As between Si or Ge and SiGe and of Be and Zn at junctions on GaAs and InP, were compared with values worked out from measured concentrations, after scaling to the measured alloy where that differed. r²SCAN had the preferred side right in all eight and missed them by 0.05 eV (root mean square), and HSE06 by 0.07 eV, against 0.12 eV for guessing no preference. Arsenic was tested only against Ge, and the values on Si are means over two ordered alloys, of which that with 25% Ge gave P no preference. No measurement tested the segregation energies to the interface itself, the shifts, the offsets, any interstitial, any other dopant or host, or any other sort of junction.", "numerical_checks": "In 13 cases at such junctions, r²SCAN single points in VASP came within 0.02 eV of our DFT code's for one segregation energy each and any shift, and a finer k-mesh moved those by up to 0.02 eV. A longer search found no lower site for that energy. In eight more, with Li, Na, Cu, Br, Tl, Pb, Sc and Cd, r²SCAN in VASP came within 0.03 eV.", "limits": "This is one ordered interface at 0 K, with one dopant atom in each cell. It has no steps, dislocations, vacancies, clusters or second phases, which can dominate a real sample, and nothing tests whether so much of the dopant would dissolve.", "interface": "Calculated figures here are r²SCAN's, unless another method is named. The cell is a coherent (110) superlattice of 28 Å of Ge and 28 Å of GaAs, in the diamond and zinc-blende structures, at r²SCAN's lattice constant of Ge (a = 5.676 Å). The GaAs is stretched by 0.2% in the plane. Each interface has as many Ge–Ga as Ge–As bonds, and so is neutral. The atoms and the period were relaxed in r²SCAN from the ideal lattice's sites. No intermixed or stepped interface was tried, and there are no dislocations.", "definitions": "The segregation energy is that of the cell with Na on the lowest site found at the interface, less that with it on the lowest found in one side's interior, both as an interstitial. It is negative where the dopant prefers the interface, which reaches from about 4.0 Å under the boundary to 4.0 Å over it. The boundary is the height at which Ge, below, meets GaAs. The energies in sites count from that lowest site at the interface. Every cell is neutral and has one dopant, so in an interior too the dopants form a sheet. Its carriers can pass to the other side, 1 to 2 nm away, so that reference isn't a bulk crystal's at a set Fermi level. The shift is the rise that the dopant gives to the bands of GaAs against those of Ge, from the electrostatic potential at each side's deep atoms, followed along its slope to the boundary. Only one of the cell's two interfaces is doped. An offset is the edge of GaAs less that of Ge. Na was also tried in place of Ge, with DFT only where the potential put that near the lowest. Sites that replace different atoms are compared at the chemical potentials that the crystals Ge and GaAs set. It wasn't tried in place of As or Ga, where it may lie lower.", "warnings": ["There is no value at a lower density, so how far the results are from a lone dopant's is untested."], "dopant_density_in_1e14_per_cm2": 1.46, "segregation_energy_eV": {"from the interior of Ge": {"r2SCAN": -0.14, "HSE06": -0.12}, "from the interior of GaAs": {"r2SCAN": -0.13, "HSE06": -0.15}}, "band_offset_shift_eV": {"r2SCAN": null, "HSE06": null}, "lowest_site_at_the_interface": {"relaxed_in": "r2SCAN", "place": "the interface", "sort": "as an interstitial", "height_over_the_boundary_A": 3.0, "neighbours": "4 Ga at 2.64 to 2.70 Å and 6 As at 2.80 to 2.90 Å"}, "partition_energy_eV": {"inside GaAs less inside Ge": {"r2SCAN": 0.0, "HSE06": 0.03}}, "band_offsets_eV": {"r2SCAN": {"clean": {"valence": -0.52, "conduction": 0.06}}, "HSE06": {"clean": {"valence": -0.56, "conduction": 0.02}}}, "sites": [{"relaxed_in": "r2SCAN", "place": "the interior of Ge", "sort": "as an interstitial", "height_over_the_boundary_A": -15.0, "neighbours": "10 Ge at 2.60 to 2.91 Å", "counts_as_the_interface": false, "energy_eV": {"r2SCAN": 0.14}}, {"relaxed_in": "r2SCAN", "place": "the interior of Ge", "sort": "as an interstitial", "height_over_the_boundary_A": -13.0, "neighbours": "10 Ge at 2.60 to 2.91 Å", "counts_as_the_interface": false, "energy_eV": {"r2SCAN": 0.14, "HSE06": 0.12}}, {"relaxed_in": "r2SCAN", "place": "the interface", "sort": "as an interstitial", "height_over_the_boundary_A": -3.0, "neighbours": "10 Ge at 2.61 to 2.92 Å", "counts_as_the_interface": true, "energy_eV": {"r2SCAN": 0.12}, "band_offset_shift_eV": {"r2SCAN": null}}, {"relaxed_in": "r2SCAN", "place": "the interface", "sort": "as an interstitial", "height_over_the_boundary_A": -1.0, "neighbours": "7 Ge at 2.62 to 2.91 Å, 1 Ga at 2.62 Å and 2 As at 2.87 to 2.89 Å", "counts_as_the_interface": true, "energy_eV": {"r2SCAN": 0.12}, "band_offset_shift_eV": {"r2SCAN": null}}, {"relaxed_in": "r2SCAN", "place": "the interface", "sort": "as an interstitial", "height_over_the_boundary_A": 1.0, "neighbours": "3 Ga at 2.63 to 2.66 Å, 3 Ge at 2.69 to 2.90 Å and 4 As at 2.80 to 2.88 Å", "counts_as_the_interface": true, "energy_eV": {"r2SCAN": 0.02, "HSE06": 0.03}, "band_offset_shift_eV": {"r2SCAN": null, "HSE06": null}}, {"relaxed_in": "r2SCAN", "place": "the interface", "sort": "as an interstitial", "height_over_the_boundary_A": 3.0, "neighbours": "4 Ga at 2.64 to 2.70 Å and 6 As at 2.80 to 2.90 Å", "counts_as_the_interface": true, "energy_eV": {"r2SCAN": 0.0, "HSE06": 0.0}, "band_offset_shift_eV": {"r2SCAN": null, "HSE06": null}}, {"relaxed_in": "r2SCAN", "place": "the interior of GaAs", "sort": "as an interstitial", "height_over_the_boundary_A": 13.0, "neighbours": "4 Ga at 2.65 to 2.68 Å and 6 As at 2.80 to 2.88 Å", "counts_as_the_interface": false, "energy_eV": {"r2SCAN": 0.13, "HSE06": 0.15}}], "change_in_an_electrons_potential_energy": {"about": "In r²SCAN, with the dopant on that lowest site: the median over the other atoms in slices of 4 Å, against the deep atoms of Ge.", "height_over_the_boundary_A": [-26, -22, -18, -14, -10, -6, -2, 2, 6, 10, 14, 18, 22, 26], "eV": [0.01, 0.03, 0.03, 0.02, -0.02, -0.1, -0.25, -0.48, -0.45, -0.32, -0.22, -0.14, -0.08, -0.03]}, "why_null": ["For r²SCAN's shift, HSE06's shift and a shift in sites: the doped cell has a partly filled band or bent bands, so that the shift depends on where it's read."], "structures": {"about": "Cartesian positions in Å, both relaxed in r²SCAN. The doped one has the lowest site at the interface, and began from PET-MAD's relaxed structure. Atoms count from 1.", "cell": [[6.9517, 0.0, 0.0], [0.0, 9.8311, 0.0], [0.0, 0.0, 56.123]], "boundary_z": 27.78, "clean": ["Ge 0.019 -0.013 0.738", "Ge 2.336 3.264 0.738", "Ge 4.653 6.541 0.738", "Ge 4.656 8.997 0.683", "Ge 0.021 2.443 0.683", "Ge 2.338 5.720 0.683", "Ge 1.227 8.964 2.706", "Ge 3.544 2.410 2.706", "Ge 5.861 5.687 2.706", "Ge 3.544 -0.049 2.719", "Ge 5.862 3.228 2.719", "Ge 1.227 6.505 2.719", "Ge 4.695 8.970 4.725", "Ge 0.060 2.416 4.725", "Ge 2.377 5.693 4.725", "Ge 0.061 -0.043 4.710", "Ge 2.378 3.234 4.710", "Ge 4.695 6.511 4.710", "Ge 3.538 -0.044 6.728", "Ge 5.855 3.233 6.728", "Ge 1.221 6.511 6.728", "Ge 1.220 8.970 6.718", "Ge 3.537 2.415 6.718", "Ge 5.854 5.692 6.718", "Ge 0.062 -0.043 8.726", "Ge 2.379 3.234 8.726", "Ge 4.696 6.511 8.726", "Ge 4.695 8.970 8.732", "Ge 0.061 2.416 8.732", "Ge 2.378 5.693 8.733", "Ge 1.219 8.970 10.732", "Ge 3.537 2.416 10.732", "Ge 5.854 5.693 10.732", "Ge 3.538 -0.043 10.737", "Ge 5.855 3.234 10.737", "Ge 1.220 6.511 10.737", "Ge 4.695 8.970 12.743", "Ge 0.060 2.416 12.743", "Ge 2.378 5.693 12.743", "Ge 0.061 -0.044 12.738", "Ge 2.379 3.234 12.738", "Ge 4.696 6.511 12.738", "Ge 3.537 -0.043 14.748", "Ge 5.854 3.234 14.748", "Ge 1.220 6.511 14.748", "Ge 1.219 8.970 14.744", "Ge 3.536 2.416 14.744", "Ge 5.853 5.693 14.744", "Ge 0.061 -0.043 16.750", "Ge 2.378 3.234 16.750", "Ge 4.696 6.511 16.750", "Ge 4.695 8.970 16.755", "Ge 0.060 2.416 16.755", "Ge 2.377 5.693 16.755", "Ge 1.218 8.970 18.755", "Ge 3.536 2.416 18.755", "Ge 5.853 5.693 18.755", "Ge 3.537 -0.043 18.761", "Ge 5.854 3.234 18.761", "Ge 1.219 6.511 18.761", "Ge 4.695 8.970 20.769", "Ge 0.060 2.416 20.769", "Ge 2.377 5.693 20.769", "Ge 0.061 -0.043 20.759", "Ge 2.378 3.234 20.759", "Ge 4.696 6.511 20.759", "Ge 3.536 -0.043 22.777", "Ge 5.853 3.234 22.777", "Ge 1.218 6.511 22.777", "Ge 1.218 8.970 22.762", "Ge 3.535 2.416 22.762", "Ge 5.852 5.694 22.762", "Ge 0.068 -0.048 24.769", "Ge 2.385 3.229 24.769", "Ge 4.702 6.506 24.769", "Ge 4.702 8.964 24.782", "Ge 0.067 2.410 24.782", "Ge 2.384 5.687 24.782", "Ge 1.179 8.997 26.805", "Ge 3.496 2.443 26.805", "Ge 5.813 5.721 26.805", "Ge 3.494 -0.013 26.750", "Ge 5.811 3.264 26.750", "Ge 1.176 6.541 26.750", "As 4.599 9.035 28.805", "As -0.036 2.481 28.805", "As 2.282 5.759 28.805", "Ga -0.019 0.012 28.759", "Ga 2.298 3.289 28.759", "Ga 4.615 6.566 28.759", "Ga 3.405 0.049 30.794", "Ga 5.722 3.326 30.794", "Ga 1.087 6.603 30.794", "As 1.091 9.059 30.805", "As 3.408 2.505 30.805", "As 5.725 5.782 30.805", "Ga -0.062 0.042 32.807", "Ga 2.255 3.319 32.807", "Ga 4.572 6.596 32.807", "As 4.573 9.054 32.792", "As -0.061 2.500 32.792", "As 2.256 5.777 32.792", "As 1.098 9.054 34.805", "As 3.415 2.500 34.805", "As 5.732 5.777 34.805", "Ga 3.414 0.042 34.797", "Ga 5.731 3.319 34.797", "Ga 1.097 6.596 34.797", "As 4.574 9.053 36.799", "As -0.061 2.499 36.799", "As 2.257 5.776 36.800", "Ga -0.061 0.042 36.806", "Ga 2.256 3.319 36.806", "Ga 4.573 6.596 36.806", "Ga 3.414 0.042 38.802", "Ga 5.732 3.319 38.802", "Ga 1.097 6.596 38.802", "As 1.098 9.053 38.806", "As 3.416 2.499 38.806", "As 5.733 5.776 38.806", "Ga -0.061 0.042 40.807", "Ga 2.256 3.319 40.807", "Ga 4.573 6.596 40.807", "As 4.574 9.053 40.804", "As -0.060 2.499 40.804", "As 2.257 5.776 40.804", "As 1.098 9.053 42.808", "As 3.416 2.499 42.808", "As 5.733 5.776 42.808", "Ga 3.415 0.042 42.805", "Ga 5.732 3.319 42.805", "Ga 1.097 6.596 42.805", "As 4.574 9.053 44.806", "As -0.060 2.499 44.806", "As 2.257 5.776 44.806", "Ga -0.061 0.042 44.810", "Ga 2.256 3.319 44.810", "Ga 4.573 6.596 44.810", "Ga 3.414 0.042 46.806", "Ga 5.732 3.319 46.806", "Ga 1.097 6.596 46.806", "As 1.098 9.054 46.812", "As 3.415 2.500 46.812", "As 5.733 5.777 46.812", "Ga -0.062 0.042 48.815", "Ga 2.255 3.319 48.815", "Ga 4.573 6.596 48.815", "As 4.574 9.054 48.806", "As -0.061 2.500 48.806", "As 2.257 5.777 48.806", "As 1.098 9.054 50.819", "As 3.415 2.500 50.820", "As 5.732 5.777 50.820", "Ga 3.414 0.043 50.805", "Ga 5.731 3.320 50.805", "Ga 1.097 6.597 50.805", "As 4.567 9.059 52.807", "As -0.068 2.505 52.807", "As 2.250 5.782 52.807", "Ga -0.071 0.049 52.818", "Ga 2.246 3.326 52.818", "Ga 4.564 6.603 52.818", "Ga 3.457 0.012 54.852", "Ga 5.774 3.289 54.852", "Ga 1.140 6.566 54.852", "As 1.124 9.036 54.806", "As 3.441 2.481 54.806", "As 5.758 5.758 54.806"], "doped": ["Ge 0.014 -0.010 0.743", "Ge 2.331 3.267 0.743", "Ge 4.648 6.545 0.743", "Ge 4.653 9.000 0.687", "Ge 0.018 2.446 0.687", "Ge 2.335 5.723 0.687", "Ge 1.226 8.967 2.706", "Ge 3.543 2.413 2.706", "Ge 5.860 5.690 2.706", "Ge 3.542 -0.044 2.719", "Ge 5.859 3.233 2.719", "Ge 1.225 6.510 2.719", "Ge 4.696 8.973 4.720", "Ge 0.062 2.419 4.720", "Ge 2.379 5.696 4.719", "Ge 0.061 -0.038 4.706", "Ge 2.378 3.239 4.706", "Ge 4.695 6.516 4.705", "Ge 3.541 -0.039 6.719", "Ge 5.858 3.238 6.719", "Ge 1.223 6.515 6.718", "Ge 1.224 8.973 6.708", "Ge 3.541 2.419 6.708", "Ge 5.858 5.696 6.707", "Ge 0.067 -0.039 8.711", "Ge 2.384 3.238 8.711", "Ge 4.702 6.515 8.710", "Ge 4.702 8.973 8.717", "Ge 0.068 2.419 8.717", "Ge 2.385 5.696 8.716", "Ge 1.230 8.973 10.712", "Ge 3.547 2.418 10.712", "Ge 5.864 5.696 10.710", "Ge 3.546 -0.039 10.717", "Ge 5.863 3.238 10.717", "Ge 1.229 6.515 10.716", "Ge 4.708 8.972 12.717", "Ge 0.073 2.418 12.717", "Ge 2.391 5.695 12.715", "Ge 0.073 -0.040 12.714", "Ge 2.390 3.238 12.714", "Ge 4.707 6.515 12.712", "Ge 3.552 -0.039 14.719", "Ge 5.869 3.238 14.719", "Ge 1.235 6.515 14.716", "Ge 1.235 8.972 14.714", "Ge 3.552 2.418 14.715", "Ge 5.870 5.695 14.710", "Ge 0.078 -0.040 16.716", "Ge 2.395 3.237 16.716", "Ge 4.713 6.514 16.710", "Ge 4.713 8.972 16.719", "Ge 0.079 2.417 16.719", "Ge 2.397 5.695 16.715", "Ge 1.240 8.972 18.716", "Ge 3.556 2.418 18.717", "Ge 5.876 5.694 18.707", "Ge 3.556 -0.040 18.722", "Ge 5.873 3.237 18.721", "Ge 1.240 6.514 18.717", "Ge 4.717 8.970 20.724", "Ge 0.082 2.415 20.724", "Ge 2.403 5.692 20.716", "Ge 0.081 -0.042 20.717", "Ge 2.398 3.236 20.718", "Ge 4.717 6.514 20.704", "Ge 3.556 -0.040 22.728", "Ge 5.872 3.237 22.726", "Ge 1.244 6.513 22.717", "Ge 1.241 8.969 22.716", "Ge 3.556 2.418 22.719", "Ge 5.880 5.694 22.696", "Ge 0.086 -0.050 24.718", "Ge 2.402 3.231 24.723", "Ge 4.717 6.513 24.685", "Ge 4.723 8.967 24.731", "Ge 0.089 2.402 24.725", "Ge 2.411 5.685 24.716", "Ge 1.183 9.009 26.763", "Ge 3.503 2.445 26.763", "Ge 5.874 5.681 26.669", "Ge 3.498 -0.010 26.693", "Ge 5.824 3.234 26.697", "Ge 1.205 6.561 26.672", "As 4.602 9.064 28.769", "As -0.035 2.481 28.781", "As 2.245 5.760 28.757", "Ga -0.009 0.014 28.719", "Ga 2.291 3.299 28.697", "Ga 4.668 6.519 28.569", "Ga 3.391 0.242 30.787", "Ga 5.742 3.282 30.790", "Ga 0.903 6.558 30.781", "As 1.054 9.083 30.808", "As 3.380 2.633 30.808", "As 5.621 5.725 30.815", "Ga -0.070 0.040 32.837", "Ga 2.230 3.333 32.857", "Ga 4.614 6.538 32.995", "As 4.557 9.071 32.830", "As -0.078 2.497 32.824", "As 2.206 5.786 32.841", "As 1.077 9.063 34.846", "As 3.395 2.500 34.843", "As 5.757 5.740 34.942", "Ga 3.395 0.042 34.845", "Ga 5.720 3.284 34.846", "Ga 1.100 6.615 34.865", "As 4.556 9.055 36.845", "As -0.074 2.490 36.851", "As 2.241 5.772 36.860", "Ga -0.077 0.037 36.858", "Ga 2.241 3.315 36.852", "Ga 4.547 6.602 36.898", "Ga 3.397 0.042 38.851", "Ga 5.713 3.316 38.851", "Ga 1.080 6.596 38.861", "As 1.082 9.050 38.851", "As 3.398 2.498 38.849", "As 5.719 5.773 38.873", "Ga -0.080 0.041 40.852", "Ga 2.238 3.318 40.852", "Ga 4.554 6.597 40.867", "As 4.557 9.052 40.847", "As -0.077 2.497 40.846", "As 2.241 5.774 40.853", "As 1.082 9.053 42.846", "As 3.399 2.499 42.846", "As 5.717 5.775 42.855", "Ga 3.397 0.043 42.847", "Ga 5.714 3.319 42.847", "Ga 1.080 6.596 42.851", "As 4.559 9.053 44.840", "As -0.075 2.499 44.840", "As 2.242 5.776 44.843", "Ga -0.078 0.043 44.847", "Ga 2.239 3.320 44.847", "Ga 4.556 6.597 44.853", "Ga 3.399 0.044 46.839", "Ga 5.716 3.320 46.839", "Ga 1.082 6.597 46.841", "As 1.084 9.054 46.841", "As 3.402 2.500 46.841", "As 5.719 5.776 46.845", "Ga -0.075 0.044 48.842", "Ga 2.242 3.321 48.842", "Ga 4.559 6.598 48.845", "As 4.562 9.054 48.830", "As -0.072 2.500 48.830", "As 2.245 5.777 48.832", "As 1.088 9.055 50.839", "As 3.405 2.501 50.838", "As 5.723 5.778 50.840", "Ga 3.402 0.045 50.827", "Ga 5.720 3.322 50.827", "Ga 1.085 6.599 50.828", "As 4.559 9.060 52.821", "As -0.075 2.506 52.821", "As 2.242 5.783 52.821", "Ga -0.080 0.051 52.835", "Ga 2.237 3.328 52.835", "Ga 4.554 6.606 52.836", "Ga 3.450 0.015 54.864", "Ga 5.767 3.292 54.864", "Ga 1.133 6.569 54.864", "As 1.118 9.037 54.814", "As 3.436 2.483 54.814", "As 5.753 5.760 54.815", "Na 3.401 7.425 30.774"]}, "run_times": ["r²SCAN relaxation in our DFT code, 24 runs (168 to 169 atoms): 237 to 603 s each on 16 vCPUs (AMD EPYC, Intel Xeon).", "search of the dopant's sites with the learned potential PET-MAD (168 atoms): 505 s on 16 vCPUs (AMD EPYC).", "r²SCAN relaxation in our DFT code, 6 runs (169 atoms): 378 to 861 s each on 32 vCPUs (AMD EPYC).", "r²SCAN single point in our DFT code, 16 runs (168 to 169 atoms): 99 to 407 s each on 16 vCPUs (AMD EPYC).", "r²SCAN single point in our DFT code, 8 runs (168 to 169 atoms): 612 to 768 s each on 32 vCPUs (AMD EPYC).", "HSE06 single point in our DFT code, 5 runs (168 to 169 atoms): 214 to 311 s each on 60 vCPUs (AMD EPYC, Intel Xeon).", "HSE06 single point in our DFT code, 5 runs (168 to 169 atoms): 191 to 315 s each on 32 vCPUs (AMD EPYC).", "r²SCAN band edges of a bulk crystal in our DFT code, 4 runs (2 atoms): 4 to 11 s each on 16 vCPUs (AMD EPYC).", "HSE06 band edges of a bulk crystal in our DFT code, 2 runs (2 atoms): 6 to 10 s each on 16 vCPUs (AMD EPYC)."]}